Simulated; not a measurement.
{"formula": "LiNbO3", "space_group": "R3c", "property": "the electronic and static permittivities, Born charges and optical vibrations at Γ", "method": {"name": "the dielectric response, starting from the crystal as relaxed in HSE06", "program": "our DFT code", "run_in": "HSE06", "as_run": ["Our DFT code calculated the response to a field and the vibrations at Γ by perturbation theory in HSE06, for the relaxed crystal. The force constants come from a coarser k-mesh than usual, and are corrected by the change that r²SCAN shows between the two."], "by_quantity": ["birefringence: HSE06, of the electrons alone, at long wavelengths; in size", "refractive index: HSE06, of the electrons alone, at long wavelengths"], "in_general": "Perturbation theory gives the electronic permittivity and, except in most magnets, the Born charges. Where it can't take the ground state's functional, another stands in. Harmonic vibrations give the ions' part. Against measurements, r²SCAN's electronic permittivity was typically 5% off (HSE06's 2%), at worst 31% high or 66% low, and the top frequency 3%. Across 120 crystals, r²SCAN's static permittivity was typically 4% off below 20, and 21% above. Our DFT code gives the electrons' response and force constants. A repeat uses VASP. Our own scripts take slopes where runs give only forces or Berry phases, impose symmetry and sum rules, find the modes, and apply Gonze and Lee's formulas."}, "notes": ["Our DFT code calculated the response to a field and the vibrations at Γ by perturbation theory in HSE06, for the relaxed crystal. The force constants come from a coarser k-mesh than usual, and are corrected by the change that r²SCAN shows between the two."], "values": {"electronic_permittivity": 4.53, "static_permittivity": 35.2, "refractive_index": 2.127, "birefringence": 0.064, "lowest_optical_vibration_at_Γ_in_cm⁻¹": 153, "highest_vibration_at_Γ_without_the_longitudinal_shift_in_cm⁻¹": 915, "highest_vibration_at_Γ_with_the_longitudinal_shift_in_cm⁻¹": 915}, "structure": {"cell": {"a": 5.133, "c": 13.843}, "sites": [["Li", "6a", 0, 0, 0], ["Nb", "6a", 0, 0, 0.2186], ["O", "18b", 0.0477, 0.3427, 0.2817]], "relaxed_in": "HSE06", "starting_structure": "a measured one from the Crystallography Open Database"}, "notes_on_the_results": {"notes": ["Electronic permittivity ε∞, with the ions held: 4.62 in the plane of a and b and 4.35 along c, with a mean of 4.53. Well below the gap and above the vibrations, the mean gives a refractive index of 2.127, and the birefringence is 0.064, with the lower index for a field along c.", "Born charges in e, as means over directions: Li +1.15, Nb +6.87, O −2.67 (principal values −5.09, −1.56 and −1.37). For a shift and a field along c they are +1.04, +6.38 and −2.47.", "Static permittivity, with the ions free and the cell held: 41.3 in the plane of a and b and 23.0 along c, with a mean of 35.2. Of the 30.7 that the ions add to the mean, 14.1 comes from the vibration at 153 cm⁻¹ (kinetic energy 71% O and 25% Nb), 4.80 from that at 263 cm⁻¹ (82% O and 12% Li) and 3.90 from that at 251 cm⁻¹ (54% Li and 41% O). The polar vibrations' mean frequency, weighted by what each adds and taken over inverse squares, is 197 cm⁻¹.", "Optical vibrations at Γ, without the longitudinal shift, run from 153 to 915 cm⁻¹, and number 27. The lowest one's kinetic energy is 71% O and 25% Nb, and the highest one's 99% O. With the field that a long polar wave brings, the polar vibrations reach 886 cm⁻¹ at most, so the highest frequency is still the 915 of one that isn't polar."]}, "run_times": {"this_calculation": ["Our DFT code, HSE06 DFPT Γ-point phonons with their ground state (10 atoms, 4×4×4 k-mesh): 3.4 min on 16 vCPUs (AMD EPYC).", "Our DFT code, r²SCAN DFPT Γ-point phonons with their ground state (10 atoms, 4×4×4 k-mesh): 67 s on 4 vCPUs (AMD EPYC).", "Our DFT code, r²SCAN DFPT Γ-point phonons with their ground state (10 atoms, 108 k-points): 34 s on 16 vCPUs (AMD EPYC).", "Our DFT code, HSE06 single point (10 atoms, 3×3×3 k-mesh): 6 s on 16 vCPUs (AMD EPYC).", "Our DFT code, HSE06 DFPT permittivity and Born charges with their ground state (10 atoms, 3×3×3 k-mesh, 4×4×4 k-mesh for the field's response in a reduced basis, 3×3×3 k-mesh for the exact exchange in that response): 3.1 min on 16 vCPUs (AMD EPYC).", "Together these used 2.0 vCPU-hours."]}}